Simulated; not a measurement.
{"property": "capture of carriers at a defect's level", "host": "monoclinic HfO₂", "formula": "HfO2", "space_group": "P2_1/c", "defect": "P on a site of O", "symbol": "P_O", "level": "(+5/+4)", "lies_on": "site 2 of O's 2 kinds (3 Hf at a mean 2.08 Å in the crystal)", "method": "Every value is calculated by DFT, and not measured, in our plane-wave PAW DFT code. Each is under its method's name: the screened hybrid HSE06; DD-r²SCAN, which is r²SCAN with a share of 1/ε∞ = 0.22 of unscreened exact exchange; the middle-range hybrid HISS; or plain r²SCAN, whose gap is too narrow. The cell has 144 sites, on r²SCAN's lattice, with one mean-value k-point and smooth cutoffs centred on 510 eV (HSE06 and HISS) and 540 eV (DD-r²SCAN and r²SCAN). Each charge's start came from a search of many sites, shapes and spins in r²SCAN and HSE06. HSE06 relaxed those starts. To find two states that a downhill path joins, one charge's structure is then given the other charge and relaxed. Each method relaxed both states at those spins, and followed each along the line through the minima, with closed shells kept unpolarised. Lower electronic states were searched for at both minima's structures, and not at the other points. The points take a looser SCF tolerance than the default, which moved a test's energy by under 0.2 meV. Where the carrier leaves its orbital on the defect, the difference of the two curves is extended as a straight line. Levels have Kumagai and Oba's correction (Phys. Rev. B 89, 195205), and count from that method's own band edges. The ions beyond the cell are added, as a second vibration that a point charge displaces, to the relaxation energies, Huang–Rhys factors, light, barriers and cross-sections. Cross-sections follow Alkauskas, Yan and Van de Walle (Phys. Rev. B 90, 075202), on each method's anharmonic curves. All take HSE06's electron–phonon coupling with the bands within 26 meV of the edge, uncorrected for the cell's charge, and a point charge's Sommerfeld factor at HSE06's harmonic mean mass. That analysis is by our own code. There is no spin–orbit coupling, dispersion term, vibrational entropy or narrowing of the gap by vibrations.", "lab_check": {"result": "This kind missed most of the marks that were set before it was compared with measurements. Only its levels passed. The figures are HSE06's, mostly for Si, Ge and GaN, and no gate oxide or silicon nitride was checked.", "levels": "Passed in HSE06 and DD-r²SCAN, and missed in the other two. 55 of 57 were found, and missed by 0.13 eV on average (10% of the gap), and by up to 0.67. DD-r²SCAN's missed by 0.13, HISS's by 0.18 and r²SCAN's by 0.28. Differences within a host missed by 0.14 eV, which is 90% of their mean size, though those over 0.2 eV had the right sign in 93% of pairs. The only three in oxides (Ga₂O₃ and ZnO) were all about 0.4 eV too shallow (34 to 71% of their depth). HSE06's gaps of GaN and AlN are 8% too narrow, and the other hybrids' 5 to 16% too wide. Oxides' gaps may be further off.", "relaxation_energies": "Missed. 20 were too large by 0.17 eV on average (53% of the measured mean), as an offset and not a factor, and the other hybrids' were larger still. In GaN about 0.07 eV of that comes from how the measured ones are defined. Changes within a host were good to 28%, and those over 0.1 eV had the right sign in 96% of pairs. Ten phonon energies were 37% too low, largely as they leave out the ions beyond the cell.", "light": "Missed. All 16 energies were too low, by 0.45 eV on average (17%; DD-r²SCAN's missed by 12% and HISS's by 11%) and by up to 1.3 in ZnO, though changes over 0.2 eV within a host all had the right sign. Ten widths in GaN were within 11% on average, but their order was unreliable.", "cross_sections": "Missed badly. 30 of 44 got a value. The 16 that release under three times their relaxation energy were off by a median factor of 10, and by up to 10⁵. The other 14 were off by a median factor of about 6,000, and by up to 10¹⁰ or more, nearly all too low, as were all 7 at attractive centres.", "barriers": "Missed. The cross-sections' own had a value for only 11, which missed by 0.02 eV on average, or as much as their size. Of the 16 classical barriers on the curves, 8 were under 0.1 eV, and the rest were 0.12 to 2.3 eV. So a high barrier or a small cross-section here doesn't show that the real capture is slow."}, "known_error": "A random sample, of 69 levels of 25 defects, was repeated in HSE06 in a cell about twice as large, at one k-point. In gaps over 2 eV the levels moved by 0.3% of the gap on average, the relaxation energies by 1.5% of their mean and the barriers by 5% of theirs. In narrower gaps those were 1.3%, 7% and 27%, the last mostly in a few cases. Cross-sections typically moved under twofold, but at worst by over 10⁵ (in Ge). By the later, fuller set of those repeats, about one in nine distances between the minima, and one in seven Huang–Rhys factors, moved by 10% or more. Searching 26 crossings in all coordinates changed their barriers by about 20% of their mean, and lowered 5 by over 0.1 eV. In a small cell, VASP's HSE06 repeated 172 sums of the two relaxation energies to 0.3% of their mean in the wider gaps, and to 0.5% in the narrower. In one more it ended in another electronic state, and was 55% higher. A barrier that rests on an extended curve is rough. Searching 47 defects again, with three times the random moves, found a state that was over 0.1 eV lower at 5 of their 154 stable charges (3%), all in oxides.", "definitions": "Q is the mass-weighted distance along the straight line from the higher charge's minimum (x = 0) to the lower's (x = 1). A charge's relaxation energy is its energy at the other's structure above its own minimum. Its phonon energy is from the cell's curvature along Q about that minimum, and its Huang–Rhys factor counts the phonons in its relaxation. A barrier on the curves is the least classical energy at which the two states meet, with the carrier at its band's edge. Tunnelling or a crossing off the line can make a real activation energy far lower, and a repulsive centre's field adds to it. Marcus's is (released − λ)²/4λ, for the mean relaxation energy λ, where the two are within twofold. A capture is inverted if it releases more than the final charge's relaxation energy. Light's energies are vertical ones, between the level and that band's edge. They're given where they lie in the gap and both charges keep the carrier on the defect, and don't show that it glows. A width is at half height, for a Gaussian. It takes one vibration along the line for all those in the cell, and so is narrower than they would give wherever soft and stiff ones both take part. A cross-section is for direct capture by many phonons alone, into one final structure, and is the coefficient over √(3kT/m), with the density-of-states mass. It leaves out capture through excited or hydrogen-like states, other vibrations, Auger capture and light, so a real one can be far larger. The carrier is taken to be in its band, though many oxides trap holes by themselves. A host's atom between the sites, with an empty site beside it, has sometimes just swung aside by about 1 Å, with its bonds whole. A small v is a vacancy.", "notes_with_values_in_HSE06_unless_they_name_another_method": ["In this host HSE06 traps a hole with no defect, about 0.11 eV from its band's edge. So a defect binds one only by as much as its level is deeper than that.", "Some of these results are doubtful; see the notes after them."], "band_gap_eV": {"HSE06": 5.72, "DD-r²SCAN": 6.58, "HISS": 6.58, "r²SCAN": 4.59}, "level_above_valence_band_eV": {"HSE06": 3.03, "DD-r²SCAN": 3.45, "HISS": 3.77, "r²SCAN": 2.14}, "distance_between_the_minima_u½Å": {"HSE06": 4.68, "DD-r²SCAN": 4.79, "HISS": 4.79, "r²SCAN": 4.72}, "longest_move_of_an_atom_Å": {"HSE06": 0.41, "DD-r²SCAN": 0.43, "HISS": 0.42, "r²SCAN": 0.41}, "part_of_each_relaxation_energy_from_ions_beyond_the_cell_eV": 0.28, "states": [{"charge": 5, "net_spin_μB": 0, "structure_in_HSE06": "One P lies between the sites, with 3 O at 1.56 to 1.61 Å and 4 Hf at 2.56 to 2.83 Å. A 3-fold site of O is empty, 1.34 Å from the P.", "relaxation_energy_eV": {"HSE06": 2.47, "DD-r²SCAN": 2.6, "HISS": 2.78, "r²SCAN": 2.23}, "phonon_energy_meV": {"HSE06": 51, "DD-r²SCAN": 52, "HISS": 53, "r²SCAN": 49}, "Huang_Rhys_factor": {"HSE06": 47.0, "DD-r²SCAN": 48.0, "HISS": 50.0, "r²SCAN": 43.0}}, {"charge": 4, "net_spin_μB": 1, "structure_in_HSE06": "One P lies between the sites, with 2 O at 1.58 Å and 3 Hf at 2.56 to 2.80 Å. A 3-fold site of O is empty, 1.11 Å from the P. Of the host's other atoms, these have drawn apart: Hf–O from 2.14 to 2.90 Å.", "relaxation_energy_eV": {"HSE06": 1.36, "DD-r²SCAN": 1.44, "HISS": 1.47, "r²SCAN": 1.33}, "phonon_energy_meV": {"HSE06": 26, "DD-r²SCAN": 26, "HISS": 27, "r²SCAN": 25}, "Huang_Rhys_factor": {"HSE06": 45.0, "DD-r²SCAN": 47.0, "HISS": 48.0, "r²SCAN": 45.0}}], "electron_capture": {"reaction": "P_O(+5) + e⁻ → P_O(+4)", "centre": "attractive", "energy_released_eV": {"HSE06": 2.69, "DD-r²SCAN": 3.13, "HISS": 2.8, "r²SCAN": 2.44}, "Marcus's_barrier_eV": {"HSE06": 0.08, "DD-r²SCAN": 0.15, "HISS": 0.05, "r²SCAN": 0.06}, "emitted_light_eV": {"HSE06": 1.33, "DD-r²SCAN": 1.69, "HISS": 1.33, "r²SCAN": 1.11}, "its_width_at_0_K_eV": {"HSE06": 0.45, "DD-r²SCAN": 0.46, "HISS": 0.46, "r²SCAN": 0.44}, "absorbed_light_that_frees_the_carrier_eV": {"HSE06": 5.16, "DD-r²SCAN": 5.73, "HISS": 5.58}, "doubts_on_the_cross_section": "An attractive centre often captures much faster through its hydrogen-like states.", "direct_multiphonon_cross_section_at_300_K_cm²": {"HSE06": 1.6e-18, "DD-r²SCAN": 2.4e-21, "HISS": 2.4e-18, "r²SCAN": 4.6e-17}, "its_range_among_the_hybrids_in_decades": 3.0, "in_HSE06": {"coupling_eV_per_u½Å": 0.025, "coupling_taken_at": "P_O(+4)", "Sommerfeld_factor_at_300_K": 52.0, "coefficient_at_300_K_cm³_per_s": 1.5e-11, "cross_section_cm²": {"150 K": 1.5e-18, "450 K": 3.5e-18}, "its_activation_energy_near_300_K_eV": 0.03}}, "hole_capture": {"reaction": "P_O(+4) + h⁺ → P_O(+5)", "centre": "repulsive", "energy_released_eV": {"HSE06": 3.03, "DD-r²SCAN": 3.45, "HISS": 3.77, "r²SCAN": 2.14}, "barrier_on_the_curves_eV": {"HSE06": 0.06, "r²SCAN": 0.0}, "Marcus's_barrier_eV": {"HSE06": 0.16, "DD-r²SCAN": 0.26, "HISS": 0.32, "r²SCAN": 0.02}, "emitted_light_eV": {"HSE06": 0.56, "DD-r²SCAN": 0.85, "HISS": 1.0}, "its_width_at_0_K_eV": {"DD-r²SCAN": 0.55, "HISS": 0.57}, "absorbed_light_that_frees_the_carrier_eV": {"HSE06": 4.39, "DD-r²SCAN": 4.89, "HISS": 5.25, "r²SCAN": 3.47}, "doubts_on_the_cross_section": "A point charge overstates the repulsion of so heavy or weakly screened a carrier.", "direct_multiphonon_cross_section_at_300_K_cm²": {"HSE06": "under 1e-24", "DD-r²SCAN": "under 1e-24", "HISS": "under 1e-24", "r²SCAN": "under 1e-24"}, "in_HSE06": {"coupling_eV_per_u½Å": 0.0009, "coupling_taken_at": "P_O(+5)", "Sommerfeld_factor_at_300_K": 8.4e-10}}, "agreement_between_methods": {"the_level_lies": {"in the gap's upper half": "HSE06, DD-r²SCAN and HISS", "in the gap's lower half": "r²SCAN"}, "the_lower_barrier_on_the_curves_is": {"the hole's": "HSE06, DD-r²SCAN, HISS and r²SCAN"}, "the_electron's_capture_is": {"inverted": "HSE06, DD-r²SCAN, HISS and r²SCAN"}, "the_hole's_capture_is": {"inverted": "HSE06, DD-r²SCAN and HISS", "not inverted": "r²SCAN"}, "range_of_λ_among_the_hybrids_as_percent_of_its_mean": 10}, "atoms_in_HSE06": {"orbital_that_takes_the_carrier": "By Löwdin's projections at x = 0.5 and one k-point, which can make like atoms differ, it has 31% on P1 (mostly p), 18% on Hf3 (mostly d), 10% on O3 (mostly p), 9% on Hf2 (mostly d) and 5% on O1 (mostly p), and 2% on the half of the atoms that is furthest from the defect.", "bonds_and_near_distances_that_change_most_Å_from_+5_to_+4": ["O3–P1 1.612 → 2.299", "O3–Hf6 2.682 → 2.210", "Hf3–P1 2.806 → 2.559", "Hf5–O1 2.734 → 2.546", "Hf4–P1 2.792 → 2.951", "Hf3–O1 2.248 → 2.385"], "columns": "atom | place at x = 0, in Å from the defect's middle | move to x = 1, in Å | moments at x = 0 and 1, in μB | Bader charges likewise", "nearest_atoms": ["P1 | -0.44 -0.44 0.26 | 0.26 0.00 -0.19 | 0.00 0.38 | 2.37 1.61", "O1 | -0.20 -1.73 -0.59 | -0.07 -0.06 -0.15 | 0.00 0.09 | -1.54 -1.52", "O2 | 0.03 -0.60 1.75 | -0.03 0.00 -0.12 | 0.00 0.06 | -1.54 -1.53", "O3 | -2.02 -0.26 0.54 | -0.36 0.15 0.12 | 0.00 0.08 | -1.53 -1.36", "Hf1 | 1.28 1.30 1.69 | 0.03 -0.01 0.00 | 0.00 0.02 | 2.74 2.73", "Hf2 | -1.41 1.75 -0.67 | -0.07 -0.07 0.07 | 0.00 0.07 | 2.65 2.65", "O4 | 2.56 0.03 0.56 | 0.12 0.01 0.04 | 0.00 0.03 | -1.41 -1.41", "Hf3 | 1.92 -1.15 -1.08 | 0.08 0.03 0.01 | 0.00 0.15 | 2.72 2.63", "O5 | -0.53 2.10 1.28 | 0.02 -0.02 0.01 | 0.00 0.00 | -1.36 -1.36", "O6 | 0.83 -0.38 -2.64 | 0.03 0.00 0.00 | 0.00 0.01 | -1.37 -1.37", "O7 | -1.92 0.14 -1.97 | -0.03 -0.03 0.01 | 0.00 0.02 | -1.40 -1.40", "Hf4 | -1.90 -1.73 2.25 | -0.01 0.09 -0.12 | 0.00 0.01 | 2.73 2.75", "Hf5 | -0.89 -1.40 -3.22 | 0.01 -0.02 0.04 | 0.00 0.00 | 2.78 2.78", "Hf6 | -4.01 1.10 1.71 | 0.05 -0.05 -0.04 | 0.00 0.01 | 2.77 2.78"]}, "curves_in_HSE06": {"columns": "x | Q in u½Å | the cell's energy in eV above its own minimum, of P_O(+5) | of P_O(+4). Brackets mark a point that the curve leaves out, as one charge's electrons are changing their state there or before it, and a dash one that wasn't obtained.", "points": ["-0.46 | -2.17 | 2.665 | (4.506)", "-0.37 | -1.72 | 1.450 | (3.221)", "-0.26 | -1.23 | 0.626 | 2.262", "-0.19 | -0.90 | 0.300 | 1.815", "0.00 | 0.00 | 0.000 | 1.080", "0.25 | 1.17 | 0.281 | 0.616", "0.50 | 2.34 | 0.847 | 0.316", "0.75 | 3.51 | 1.495 | 0.093", "1.00 | 4.68 | 2.183 | 0.000", "1.32 | 6.18 | 3.191 | 0.212", "1.52 | 7.13 | 3.997 | 0.638", "1.74 | 8.14 | 5.103 | 1.446", "1.94 | 9.08 | 6.503 | 2.656"]}, "host_crystal": {"primitive_cell_Å": ["5.1136 0.0000 -0.0068", "0.0000 5.1816 0.0000", "-0.8647 0.0000 5.2237"], "supercell_matrix": [[-1, 2, -1], [1, 2, 1], [2, -1, -1]], "nearest_image_Å": 12.4, "means_over_directions_in_r²SCAN": {"optical_permittivity": 4.55, "static_permittivity": 17.6, "mean_longitudinal_optical_phonon_meV": 83}, "masses_of_one_band_and_valley_in_HSE06": {"electron": {"density_of_states": 1.6, "harmonic_mean": 1.3}, "hole": {"density_of_states": 3.1, "harmonic_mean": 2.7}}}, "notes_on_the_results": {"notes_with_values_in_HSE06_unless_they_name_another_method": ["In P_O(+5), P has left its site.", "This P_O(+4) lies 0.47 eV above the lowest that was found at that charge, which lies on site 1 of O's 2 kinds (4 Hf at a mean 2.20 Å in the crystal). The level between the two charges' lowest states, which needs a change of site, is at 2.56 eV from the valence band's edge.", "In P_O(+4), P has left its site.", "P_O(+4) is never the lowest charge (a negative U), by at least 0.42 eV: +5 and +3 are equal at 2.13 eV from the valence band's edge, though their lowest states and its own aren't all on one kind of site.", "In HISS the charge correction of P_O(+5) is large or fits poorly, so the level is less sure."]}, "run_times": ["HSE06 relaxation and search for lower electronic states in our DFT code, 4 runs (144 atoms): 28 to 50 s each on one H200.", "HSE06 in our DFT code: both charges' relaxations, the points of both curves, and the searches for lower electronic states (144 atoms): 242 s on one H200.", "HSE06 relaxation of the perfect supercell, and band edges in the primitive cell, in our DFT code (144 atoms): 19 s on one H200.", "HSE06 electron–phonon couplings with the band edges in our DFT code (144 atoms): 142 s on one H200.", "DD-r²SCAN in our DFT code: both charges' relaxations, the points of both curves, and the searches for lower electronic states (144 atoms): 280 s on one H200.", "DD-r²SCAN relaxation of the perfect supercell, and band edges in the primitive cell, in our DFT code (144 atoms): 17 s on one H200.", "HISS in our DFT code: both charges' relaxations, the points of both curves, and the searches for lower electronic states (144 atoms): 327 s on one H200.", "HISS relaxation of the perfect supercell, and band edges in the primitive cell, in our DFT code (144 atoms): 49 s on one H200.", "r²SCAN in our DFT code: both charges' relaxations, the points of both curves, and the searches for lower electronic states (144 atoms): 1,189 s on 32 vCPUs (Intel Xeon).", "r²SCAN relaxation of the perfect supercell, and band edges in the primitive cell, in our DFT code (144 atoms): 20 s on 32 vCPUs (AMD EPYC)."]}